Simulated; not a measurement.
{"formula": "ScNi2Zn10", "space_group": "Cmcm", "property": "Bader charges", "method": {"name": "r²SCAN, with Bader's analysis of the density", "program": "our DFT code", "known_error": "In our tests on over 100 crystals, our DFT code's and VASP's mean charges of an element differed by 0.01 e in the median, and by about 0.3 e at most, in perchlorates, where our DFT code's match a calculation with all the electrons."}, "notes": ["Sites are numbered by element in the order of the structure's list, and are given only where an element's atoms differ by 0.05 e or more.", "A Bader charge is not an oxidation state: in a salt it's usually smaller, and in an alloy it also counts how the atoms share the space.", "Our own script averages the atoms' charges, and gives any maximum of the density on a bond between two like atoms of a non-metal or metalloid to those atoms.", "Electrons between the atoms, as in an electride, count as an atom's unless the density has a maximum there."], "values": {"mean_charges_e": {"Sc": 1.57, "Ni": -0.5, "Zn": -0.06}, "charges_of_unlike_sites_e": {"Zn1": -0.08, "Zn2": -0.13, "Zn3": -0.01, "Zn4": -0.01, "Zn5": -0.05}, "mean_basin_volumes_Å3": {"Sc": 12.0, "Ni": 13.4, "Zn": 14.3}}, "structure": {"cell": {"a": 8.542, "b": 10.019, "c": 8.489}, "sites": [["Sc", "4c", 0, 0.1314, 0.25], ["Ni", "8d", 0.25, 0.25, 0], ["Zn", "8e", 0.227, 0, 0], ["Zn", "8f", 0, 0.1464, 0.5972], ["Zn", "8f", 0, 0.3734, 0.0436], ["Zn", "8g", 0.1552, 0.6299, 0.25], ["Zn", "8g", 0.2284, 0.3694, 0.25]], "relaxed_in": "r²SCAN", "starting_structure": "a calculated one from the Alexandria database"}, "ground_state": {"method": "r²SCAN", "program": "our DFT code", "energy_above_hull_meV_per_atom": 0, "magnetic_order": "none"}, "run_times": {"this_property": ["Our DFT code, r²SCAN single point with Bader charges (26 atoms, 256 k-points): 25 s on 16 vCPUs (AMD EPYC)."]}}